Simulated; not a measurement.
{"formula": "Ca10V3O12(PO4)3F2", "space_group": "P-6", "property": "band gap", "method": {"name": "HSE06, without phonons or spin–orbit coupling, but for the values that name the coupling", "program": "dft"}, "notes": ["HSE06's band edges were sought on its k-mesh, at points where the ground state's bands lie at or near their edges, and where its own levels pointed to a narrower gap. So a place that symmetry doesn't fix is usually taken from those bands, and is only rough.", "Coordinates of k are in the reciprocal axes of the conventional cell."], "values": {"band_gap_eV": 5.53, "gap_type": "indirect, but nearly direct", "valence_top_at": "M", "conduction_bottom_at": "near k = (0, 0, 0.39)", "least_direct_gap_eV": 5.54, "least_direct_gap_at": "H", "band_gap_with_spin_orbit_eV": 5.53}, "structure": {"cell": {"a": 9.568, "c": 6.893}, "sites": [["Ca", "2g", 0, 0, 0.2507], ["Ca", "2h", "1/3", "2/3", 0.255], ["Ca", "3j", 0.4183, 0.0902, 0], ["Ca", "3k", 0.4203, 0.3217, 0.5], ["V", "3j", 0.0618, 0.6993, 0], ["P", "3k", 0.043, 0.3036, 0.5], ["O", "3j", 0.1826, 0.1577, 0], ["O", "3j", 0.1955, 0.4649, 0], ["O", "3k", 0.0731, 0.8657, 0.5], ["O", "3k", 0.1633, 0.4853, 0.5], ["O", "6l", -0.0023, 0.5746, 0.1947], ["O", "6l", 0.3185, 0.0682, 0.3204], ["F", "1e", "2/3", "1/3", 0], ["F", "1f", "2/3", "1/3", 0.5]], "relaxed_in": "r²SCAN", "starting_structure": "a calculated one from the Materials Project"}, "ground_state": {"method": "r²SCAN", "program": "dft", "energy_above_hull_meV_per_atom": 4, "band_gap_eV": 4.21, "magnetic_order": "none"}, "notes_on_the_results": {"notes": ["Spin–orbit coupling doesn't change the gap in r²SCAN on this structure, and so is taken not to change HSE06's."], "on_the_method": {"known_error": "In our tests on 35 oxides of early transition metals to which it gave over 4 eV, HSE06's gap was always wider than the measured one, mostly an edge of absorption, by 1.0 eV on average."}}, "run_times": {"this_property": ["HSE06 single point with band energies (42 atoms, 12 k-points, bands at 6 k-points): 83 s on 16 vCPUs (AMD EPYC).", "r²SCAN+SOC single point with band energies (42 atoms, 36 k-points, with a search for the band edges over many further k-points): 2.7 min on 16 vCPUs (AMD EPYC).", "Together these used 66 vCPU-minutes.", "Of these, the runs added for a study of the band edges with spin–orbit coupling (methods run: r²SCAN+SOC) used 44 vCPU-minutes.", "A calculation may also rest on runs that weren't added for it."]}}